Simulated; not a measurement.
{"material": "amorphous SiO₂/largely crystalline HfO₂ with an oxide layer of 75% Li and 25% Sr", "family": "dipole layers between amorphous silica and largely crystalline hafnia", "design": {"dopant": "Sr", "codopant": "Li", "share": 75}, "added_cations_1e14_per_cm2": {"Li": 5.44, "Sr": 1.81}, "method": "Learned potentials made this structure. NEP89 quenched the two films, and PET-MAD relaxed them, and then, with every mass set to 25 u, melted the middle of the stack at 5000 K, held it at 3200 K for 4.5 ps, cooled it to 1400 K in 9 ps and then to 100 K, and relaxed it. r²SCAN at 500 eV (PAW, Γ point, dipole correction) then relaxed it for up to 12 steps, towards 0.12 eV/Å. Atoms tagged 0 stayed where the potentials put them, and those tagged 2 moved as one body. The undoped stacks' and crystalline oxides' values were calculated beforehand in the DFT code, with the same PAW files. A threshold shift is the vacuum step of a blank, which is the same stack with a layer of HfO₂, less this stack's.", "check_against_measurements": "This method missed its check: for six elements, differences between mean shifts were 0.32 V off, where 0.25 was allowed and predicting no change gives 0.44. That supports a large change's direction, and not its size. The other quantities are unchecked. No measured shift was compared for Li. Measured with Sr alone, in other stacks: the most negative of five caps of unknown dose (Kirsch et al., Applied Physics Letters, 2008), whose shifts were 0.25 to 0.6 V in size (Sivasubramani et al., VLSI Symposium 2007).", "limits": "There is no silicon channel, gate metal or fixed charge, and the layer was put at the interface by hand. The potentials have no explicit long-range electrostatics. PET-MAD's energies favour large dipoles more than r²SCAN's do, so it probably exaggerates differences between layers. The slab's free faces can set its gap. The melt's height is fixed by an assumed volume for each oxide, which the added thickness mostly repeats.", "note": "This is one small glass. Its step scatters from glass to glass by 0.6 to 1.2 V, depending on the layer, so only the mean of many is a prediction. A state's shares are as the DFT code divides it among the atoms, and another division would give other shares.", "zero_of_the_shifts": "The blank only adds HfO₂ to HfO₂, which should shift nothing, yet its vacuum step lies 0.26 ± 0.05 V from that of the stack with no layer, for an unknown cause. So the zero of these shifts is unsure by about that much, and those from the blank were mostly more negative than the measured ones.", "threshold_shift_of_all_cells_V": {"mean": -1.035, "standard_error": 0.076, "cells": 128, "mean_from_the_stack_with_no_layer": -0.77}, "r2SCAN": {"vacuum_step_hafnia_less_silica_eV": 0.315, "slab_gap_eV": 3.757, "highest_filled_state_shares": {"O": 0.96, "Si": 0.0, "Hf": 0.04, "Sr": 0.0, "Li": 0.0}, "lowest_empty_state_shares": {"O": 0.58, "Si": 0.12, "Hf": 0.26, "Sr": 0.01, "Li": 0.03}, "threshold_shift_V": -1.322, "largest_force_left_eV_per_angstrom": 0.11, "dopants": {"Li": {"effective_coordination_number": 2.97, "oxygen_bond_angstrom": 1.92, "share_of_its_oxygens_on_Si": 0.6, "share_of_its_oxygens_on_Hf": 0.67}, "Sr": {"effective_coordination_number": 6.47, "oxygen_bond_angstrom": 2.617, "share_of_its_oxygens_on_Si": 0.21, "share_of_its_oxygens_on_Hf": 0.93}}, "Si_O_Si_bridges": 42, "oxygens_on_one_Si": 12, "O_O_bonds": 0}, "structure_from_the_learned_potentials": {"cell_angstrom": [10.5, 10.5, 28.0], "elements": "O Si O Si O O O O O O Si O Si O O O O Si O Si O O O Si O O Si O O O O Si Si Si O O Si O Si O O O O O O O Si Si Si O Si O Si Si O Si O O O O Si O Si Si O O O O O O Si O O Hf O O Hf Hf Hf Hf O Hf O O Hf O Hf Hf Hf Hf O Hf O O O Hf O O Hf Hf O O O O O O O O O O O Hf Hf O O O O O Hf O Hf Hf O Hf Hf O O O Hf O O O O O O O Hf O O O O O O O Sr Li Li O O Sr Li Li Li O O Li O", "tags": "0111001110100100101001000110011000001110001100011101000001111011111110112112122221121222211112211221122221221212112122212112111222211211111212111111111111111", "positions_angstrom": [[3.092, 1.121, 7.682], [8.59, 8.612, 10.752], [5.005, 6.06, 10.191], [5.494, 9.942, 11.74], [2.183, 6.984, 5.891], [3.866, 6.94, 7.932], [2.013, 2.144, 9.79], [9.902, 8.354, 9.829], [3.706, 2.827, 11.925], [9.058, 6.115, 8.6], [2.665, 9.484, 10.919], [5.565, 9.463, 7.524], [1.804, 0.98, 8.648], [0.026, 3.814, 9.37], [3.583, 2.873, 5.868], [0.832, 9.074, 6.53], [8.963, 1.579, 10.068], [8.568, 6.41, 7.09], [1.965, 10.101, 9.587], [7.041, 9.083, 8.085], [3.903, 4.361, 8.165], [1.726, 9.468, 12.275], [1.005, 6.893, 8.203], [4.42, 4.039, 6.651], [9.868, 6.897, 6.2], [5.826, 9.797, 13.292], [8.102, 3.58, 12.461], [9.535, 0.22, 5.521], [8.294, 2.97, 8.151], [1.323, 1.506, 12.237], [3.972, 10.389, 11.342], [8.001, 0.454, 6.054], [0.483, 0.132, 6.256], [3.167, 1.306, 6.077], [6.786, 10.088, 5.316], [8.024, 4.979, 6.467], [1.092, 4.742, 10.249], [5.636, 8.39, 11.254], [4.534, 7.216, 11.3], [7.524, 7.674, 7.332], [7.779, 2.079, 5.876], [0.487, 0.898, 7.703], [7.414, 8.811, 9.641], [8.59, 7.659, 12.074], [7.997, 10.326, 7.583], [5.934, 3.531, 6.858], [3.774, 6.914, 6.287], [9.037, 3.153, 9.586], [2.254, 2.53, 11.379], [3.159, 7.939, 10.739], [7.532, 3.424, 6.799], [4.476, 6.468, 12.686], [3.947, 5.738, 9.038], [5.308, 9.598, 5.927], [4.627, 8.132, 5.575], [0.841, 7.464, 6.679], [4.285, 0.281, 5.509], [8.288, 3.923, 10.838], [6.494, 0.476, 10.938], [8.821, 10.017, 11.604], [8.042, 0.908, 11.207], [4.343, 5.45, 5.823], [10.308, 6.886, 9.308], [0.751, 6.237, 15.693], [9.369, 3.811, 13.407], [2.58, 0.7, 14.353], [1.369, 3.926, 11.614], [2.526, 5.339, 9.805], [8.054, 1.888, 12.48], [1.712, 0.873, 5.444], [1.487, 0.275, 13.282], [6.696, 4.206, 13.008], [3.672, 3.166, 20.677], [8.295, 8.761, 17.528], [4.225, 1.665, 18.14], [8.873, 8.412, 22.632], [9.543, 8.687, 13.638], [10.17, 3.161, 22.26], [2.258, 8.414, 21.159], [4.922, 3.162, 22.261], [6.393, 10.162, 20.869], [6.468, 0.218, 14.97], [4.75, 10.467, 15.976], [8.922, 6.661, 20.674], [0.788, 10.06, 18.558], [8.872, 1.414, 22.631], [10.169, 6.661, 22.259], [10.171, 10.161, 22.26], [7.507, 1.412, 21.156], [3.172, 4.581, 16.447], [2.081, 8.419, 19.059], [5.467, 3.137, 18.765], [2.011, 6.598, 16.748], [8.922, 10.16, 20.674], [3.624, 8.414, 22.635], [5.902, 3.568, 15.057], [4.683, 5.274, 15.168], [3.623, 4.918, 22.636], [2.257, 4.915, 21.16], [8.143, 5.198, 17.302], [5.754, 1.853, 14.112], [0.814, 4.912, 22.682], [3.623, 1.415, 22.634], [8.873, 4.913, 22.632], [1.144, 6.664, 20.871], [1.558, 5.152, 14.786], [8.923, 3.162, 20.673], [6.066, 8.411, 22.68], [9.35, 3.255, 17.558], [6.395, 3.161, 20.871], [1.911, 10.338, 17.042], [4.921, 10.161, 22.261], [0.648, 3.166, 18.529], [8.024, 9.049, 14.703], [6.065, 1.411, 22.682], [6.425, 2.944, 16.952], [1.144, 3.162, 20.872], [1.144, 10.164, 20.872], [7.508, 4.912, 21.156], [6.978, 1.551, 19.066], [2.256, 1.413, 21.16], [1.034, 6.818, 18.555], [1.492, 4.906, 19.05], [7.507, 8.412, 21.157], [3.235, 1.166, 16.383], [7.588, 4.719, 15.489], [8.119, 1.616, 15.345], [3.672, 10.163, 20.676], [4.92, 6.661, 22.26], [6.393, 6.661, 20.869], [3.673, 6.665, 20.676], [3.909, 2.945, 15.504], [10.159, 8.211, 18.212], [0.815, 8.412, 22.684], [7.092, 10.277, 16.933], [1.32, 1.427, 19.152], [8.098, 1.573, 17.386], [0.007, 10.437, 13.89], [4.272, 4.556, 18.018], [0.815, 1.411, 22.684], [0.05, 7.373, 14.758], [6.065, 4.911, 22.682], [7.262, 8.54, 19.073], [7.675, 7.045, 16.749], [6.524, 6.781, 14.249], [8.97, 3.454, 15.179], [0.59, 4.35, 13.308], [0.236, 6.066, 10.619], [7.133, 4.711, 18.934], [5.222, 9.967, 18.628], [5.03, 4.227, 11.888], [3.991, 1.785, 13.487], [9.305, 1.457, 13.895], [10.21, 5.743, 16.901], [9.533, 0.187, 17.765], [3.312, 5.734, 13.838], [1.814, 3.06, 16.968]]}, "structure_after_r2SCAN": {"cell_angstrom": [10.5, 10.5, 28.0], "elements": "O Si O Si O O O O O O Si O Si O O O O Si O Si O O O Si O O Si O O O O Si Si Si O O Si O Si O O O O O O O Si Si Si O Si O Si Si O Si O O O O Si O Si Si O O O O O O Si O O Hf O O Hf Hf Hf Hf O Hf O O Hf O Hf Hf Hf Hf O Hf O O O Hf O O Hf Hf O O O O O O O O O O O Hf Hf O O O O O Hf O Hf Hf O Hf Hf O O O Hf O O O O O O O Hf O O O O O O O Sr Li Li O O Sr Li Li Li O O Li O", "tags": "0111001110100100101001000110011000001110001100011101000001111011111110112112122221121222211112211221122221221212112122212112111222211211111212111111111111111", "positions_angstrom": [[3.092, 1.121, 7.682], [8.562, 8.638, 10.742], [5.007, 6.104, 10.169], [5.443, 10.018, 11.672], [2.183, 6.984, 5.891], [3.866, 6.94, 7.932], [2.004, 2.193, 9.72], [9.876, 8.372, 9.819], [3.676, 2.879, 11.843], [9.058, 6.115, 8.6], [2.622, 9.514, 10.91], [5.565, 9.463, 7.524], [1.804, 0.98, 8.648], [0.018, 3.859, 9.337], [3.583, 2.873, 5.868], [0.832, 9.074, 6.53], [8.975, 1.616, 10.063], [8.568, 6.41, 7.09], [1.917, 10.11, 9.571], [7.041, 9.083, 8.085], [3.903, 4.361, 8.165], [1.692, 9.505, 12.266], [1.005, 6.893, 8.203], [4.42, 4.039, 6.651], [9.868, 6.897, 6.2], [5.757, 9.881, 13.223], [8.036, 3.643, 12.418], [9.535, 0.22, 5.521], [8.294, 2.97, 8.151], [1.274, 1.514, 12.087], [3.923, 10.445, 11.264], [8.001, 0.454, 6.054], [0.483, 0.132, 6.256], [3.167, 1.306, 6.077], [6.786, 10.088, 5.316], [8.024, 4.979, 6.467], [1.082, 4.771, 10.232], [5.591, 8.465, 11.187], [4.507, 7.28, 11.251], [7.524, 7.674, 7.332], [7.779, 2.079, 5.876], [0.487, 0.898, 7.703], [7.396, 8.818, 9.63], [8.519, 7.712, 12.068], [7.997, 10.326, 7.583], [5.934, 3.531, 6.858], [3.774, 6.914, 6.287], [9.041, 3.184, 9.58], [2.228, 2.565, 11.312], [3.117, 7.975, 10.703], [7.532, 3.424, 6.799], [4.445, 6.542, 12.636], [3.947, 5.738, 9.038], [5.308, 9.598, 5.927], [4.627, 8.132, 5.575], [0.841, 7.464, 6.679], [4.285, 0.281, 5.509], [8.272, 3.975, 10.796], [6.471, 0.522, 10.863], [8.781, 10.06, 11.57], [8.01, 0.959, 11.174], [4.343, 5.45, 5.823], [10.298, 6.908, 9.306], [0.646, 6.413, 15.598], [9.294, 3.876, 13.378], [2.473, 0.84, 14.265], [1.334, 3.948, 11.588], [2.526, 5.354, 9.8], [7.981, 1.951, 12.433], [1.712, 0.873, 5.444], [1.405, 0.352, 13.208], [6.637, 4.293, 12.927], [3.461, 3.359, 20.548], [8.136, 8.958, 17.408], [4.037, 1.833, 18.049], [8.662, 8.606, 22.503], [9.424, 8.854, 13.596], [9.958, 3.354, 22.131], [2.047, 8.607, 21.03], [4.71, 3.355, 22.133], [6.182, 10.355, 20.741], [6.318, 0.39, 14.891], [4.59, 10.65, 15.881], [8.711, 6.854, 20.545], [0.614, 10.252, 18.431], [8.661, 1.608, 22.503], [9.958, 6.854, 22.131], [9.96, 10.354, 22.132], [7.295, 1.605, 21.027], [3.032, 4.745, 16.324], [1.911, 8.621, 18.924], [5.276, 3.302, 18.666], [1.899, 6.778, 16.644], [8.71, 10.354, 20.546], [3.412, 8.608, 22.506], [5.763, 3.696, 14.972], [4.566, 5.419, 15.085], [3.412, 5.111, 22.507], [2.046, 5.108, 21.031], [8.015, 5.401, 17.219], [5.615, 1.991, 13.994], [0.602, 5.105, 22.553], [3.412, 1.608, 22.506], [8.662, 5.106, 22.504], [0.933, 6.857, 20.742], [1.443, 5.339, 14.672], [8.712, 3.355, 20.545], [5.855, 8.604, 22.551], [9.188, 3.45, 17.433], [6.184, 3.354, 20.742], [1.716, 10.526, 16.904], [4.71, 10.354, 22.132], [0.491, 3.356, 18.399], [7.929, 9.232, 14.672], [5.854, 1.604, 22.554], [6.215, 3.05, 16.838], [0.933, 3.355, 20.744], [0.933, 10.357, 20.743], [7.296, 5.105, 21.028], [6.796, 1.736, 18.955], [2.045, 1.606, 21.032], [0.883, 7.016, 18.442], [1.322, 5.092, 18.92], [7.295, 8.605, 21.028], [3.072, 1.347, 16.298], [7.442, 4.869, 15.435], [7.959, 1.809, 15.253], [3.461, 10.356, 20.548], [4.709, 6.854, 22.131], [6.182, 6.854, 20.741], [3.462, 6.858, 20.547], [3.741, 3.097, 15.347], [9.99, 8.384, 18.091], [0.604, 8.605, 22.555], [6.915, 10.474, 16.845], [1.154, 1.618, 19.013], [7.924, 1.758, 17.297], [-0.084, 10.582, 13.814], [4.11, 4.725, 17.901], [0.604, 1.604, 22.555], [-0.046, 7.56, 14.681], [5.854, 5.104, 22.553], [7.08, 8.716, 18.931], [7.537, 7.23, 16.614], [6.443, 6.913, 14.233], [8.846, 3.621, 15.166], [0.509, 4.45, 13.257], [0.239, 6.098, 10.616], [6.953, 4.892, 18.797], [5.03, 10.115, 18.506], [4.973, 4.295, 11.865], [3.845, 1.965, 13.486], [9.234, 1.62, 13.896], [10.087, 5.922, 16.78], [9.36, 0.367, 17.636], [3.208, 5.952, 13.785], [1.662, 3.238, 16.84]]}, "run_times": ["melt and quench of 2 cells with the learned potential PET-MAD, 64 runs (157 atoms): 3,216 to 5,076 s each on 4 vCPUs (AMD EPYC).", "r²SCAN relaxation, 128 runs (157 atoms): 80 to 782 s each on 16 vCPUs (AMD EPYC, Intel Xeon).", "HSE06 single point, 4 runs (157 atoms): 375 to 654 s each on 16 vCPUs (AMD EPYC)."]}